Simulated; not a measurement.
{"formula": "TiV2", "space_group": "I4/mmm", "property": "electric field gradients and quadrupole couplings", "method": {"name": "r²SCAN", "program": "dft", "known_error": "In our tests on 74 crystals, none a known magnet or with a U, 83 quadrupole couplings lay typically 10% from the measured ones, but small ones can be far off, and in four salts with nearly degenerate d orbitals Fe's Mössbauer splittings were mostly 1.6 to 3 times too large."}, "notes": ["The gradients are for atoms at rest. Vzz is the tensor's principal value of largest size. A coupling is the size of eQVzz/h, for the isotope's tabulated quadrupole moment Q (Stone, IAEA, INDC(NDS)-0833, 2021).", "The gradients are those of the magnetic state, whose order, uneven filling of the orbitals or slight distortion can give a site a gradient or an asymmetry that the structure's symmetry forbids. Where it makes a site's atoms differ, the largest is given. An NQR line leaves out the hyperfine field of that order, which would split it.", "The remaining notes are on the crystal's structure and ground state.", "r²SCAN can give a metal moments that are too large, or that the real one lacks, and can choose the wrong order.", "r²SCAN's large moments on V made several metals' volumes over 5% too large in our tests."], "caution": "Some of these results are doubtful; see the notes after them.", "values": {"sites": {"Ti": {"Vzz_1e21_V_per_m2": -1.32, "asymmetry": 0.71, "isotope": "49Ti", "quadrupole_coupling_size_MHz": 7.86, "highest_NQR_line_MHz": 1.6}, "V": {"Vzz_1e21_V_per_m2": 0.55, "asymmetry": 0.21, "Vzz_axis": "along c", "isotope": "51V", "quadrupole_coupling_size_MHz": 0.69, "highest_NQR_line_MHz": 0.147}}}, "structure": {"cell": {"a": 3.118, "c": 9.501}, "sites": [["Ti", "2a", 0, 0, 0], ["V", "4e", 0, 0, 0.3306]], "relaxed_in": "r²SCAN", "starting_structure": "a calculated one from the Alexandria database"}, "ground_state": {"method": "r²SCAN", "program": "dft", "energy_above_hull_meV_per_atom": 0, "magnetic_order": "antiferromagnetic"}, "notes_on_the_results": {"notes": ["By Löwdin's projections, V's d orbitals hold 3.94 electrons, and dxy + dx²−y² − (dxz + dyz)/2 − dz² is +0.01, with z along the axis of Vzz. These counts move charge from anions to cations, so they compare only between sites with like neighbours, and to about 0.03 electron. A positive imbalance makes Vzz more positive, but uneven p orbitals, which aren't counted, often outweigh it.", "At Ti, a coarser mesh of k-points may change the gradient by up to a quarter, or by 0.04 × 10²¹ V/m² where it is small.", "The remaining notes are on the crystal's structure and ground state.", "In its magnetic order, a distortion strains the crystal by up to 1.7%, which is averaged out in the structure that is given."]}, "run_times": {"this_property": ["r²SCAN single point with electric field gradients, 2 runs (6 atoms, spin-polarised): 23 s (1,890 k-points) and 37 s (4,500 k-points) on 16 vCPUs (AMD EPYC).", "r²SCAN single point (6 atoms, 972 k-points, spin-polarised): 43 s on 4 vCPUs (AMD EPYC).", "Together these used 19 vCPU-minutes."]}}